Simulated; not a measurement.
{"formula": "LuAg2", "space_group": "I4/mmm", "property": "relaxed structure and ground state", "method": {"name": "HSEsol", "program": "dft", "in_general": "The crystal is relaxed with density functional theory in a plane-wave PAW code, using HSEsol, a hybrid of PBEsol with a quarter of exact exchange at short range, with spin. DFT starts from a learned potential's guess (PET-MAD or PET-OMat) where that lies near the starting structure, and from the starting structure too where the guess goes far. A few collinear magnetic orders are tried wherever a moment survives, and the relaxation keeps the starting symmetry unless such an order lowers it. All this is at 0 K, for perfectly ordered crystals, without zero-point energy, spin–orbit coupling, a Hubbard U or long-range dispersion forces. Here r²SCAN relaxes each crystal first and searches its magnetic orders. HSEsol then relaxes it again on a coarser k-mesh, and its energy is corrected to the usual mesh by the change that r²SCAN shows between the two. In HSE06, where we tested it, that leaves an error of about 2 meV per atom in an insulator, and up to 20 in a metal. Where both functionals give a crystal no moments and a gap of over 0.15 eV, and r²SCAN shows that the coarser mesh displaces its structure, that is corrected in the same way.", "caveats": ["HSEsol keeps HSE06's screening length, which HSE06's authors chose partly by its agreement with 13 solids' measured band gaps."]}, "notes": ["HSEsol began from r²SCAN's result, and ran on a coarser k-mesh. Its energy is corrected to the usual mesh by the change that r²SCAN shows between the two, which in a metal leaves it uncertain by 5 to 20 meV per atom."], "values": {"volume_Å3_per_atom": 19.77, "density_g_per_cm3": 10.94, "formation_energy_eV_per_atom": -0.337, "band_gap_eV": 0.0, "magnetic_order": "none"}, "structure": {"cell": {"a": 3.612, "c": 9.092}, "sites": [["Lu", "2a", 0, 0, 0], ["Ag", "4e", 0, 0, 0.3298]], "relaxed_in": "HSEsol", "starting_structure": "a calculated one from the Materials Project", "before_relaxation": {"space_group": "I4/mmm", "cell": {"a": 3.638, "c": 9.055}, "sites": [["Lu", "2a", 0, 0, 0], ["Ag", "4e", 0, 0, 0.3316]]}}, "notes_on_the_results": {"notes": ["Relaxed LuAg₂: space group I4/mmm, 3 atoms in the primitive cell, 19.77 Å³ per atom, 10.94 g/cm³", "Neighbours: Lu has 10 Ag (8 at 2.99 and 2 at 3.00 Å) and 4 Lu at 3.61 Å. Ag has 5 Ag (4 at 2.94 and 1 at 3.09 Å) and 5 Lu (4 at 2.99 and 1 at 3.00 Å).", "Formation energy: −0.337 eV per atom, from hcp Lu (space group P6_3/mmc, ferromagnetic in the lowest state that our search found in HSEsol, unlike the real metal) and fcc Ag (space group Fm-3m).", "Magnetism: no moments. No lower state with moments came from a search in r²SCAN.", "r²SCAN had relaxed the crystal to 20.06 Å³ per atom.", "Band gap (HSEsol): none, so it is a metal."]}, "run_times": {"this_calculation": ["r²SCAN single point, 6 runs (3 atoms): from 5 s (512 k-points, light settings) to 15 s (3,888 k-points) on 4 vCPUs (AMD EPYC), summing to 50 s.", "r²SCAN relaxation (3 atoms, 600 k-points, 4 steps): 9 s on 4 vCPUs (AMD EPYC).", "r²SCAN relaxation (3 atoms, 3,888 k-points, 5 steps): 12 s on 16 vCPUs (AMD EPYC).", "HSEsol relaxation (3 atoms, 432 k-points, 4 steps): 88 s on 16 vCPUs (AMD EPYC).", "Together these used 31 vCPU-minutes."]}}